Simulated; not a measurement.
{"series": "A free film of HfO2 with faces that come from the fluorite cube's {111}, 8 layers of cations thick, with its lattice free, bare", "what_changes": "the phase and its face", "about": "These values are gathered from the members' own records, and the series may have further members that aren't given here. A pair of members is compared in the methods that have both. The methods disagree on it if two put it in opposite orders, each by more than any stated margin, and it's otherwise too close to tell if one is within that margin. Signs are counted likewise. A percentage is null where the mean size is within the margin. Agreement between methods doesn't show that they're right.", "quantities": [{"quantity": "the mean surface energy of its two faces, in J/m²", "methods_and_checks": ["Single points, in VASP unless another code is named, on r²SCAN+rVV10 structures that the learned potential PET-MAD searched, at 0 K with static nuclei. One-shot HSE06 is HSE06's energy and levels on r²SCAN+rVV10's orbitals, without self-consistency. r²SCAN+rVV10's bare surface energies, as means over Wulff shapes, against 17 measured on oxides, nearly all by calorimetry on powders: 28% off on average (our mark is 25%), and 7 are too large in size; the changes between them are 79% off (mark 50%), and 37 of 49 go the right way. This missed our marks. The measurements disagree too: monoclinic ZrO2 has 3.45 J/m² by its heat of solution (Radha et al., 2009), and 1.93 by that of adsorbing water (Drazin and Castro, 2015). r²SCAN+rVV10's shifts of the outer atoms, against 18 from diffraction on TiO2, Al2O3, MgO and ZnO: 64% off on average (our mark is 40%), and 12 are too large in size; 16 of 18 have the right sign. This missed our marks. A search with twice the effort, from another seed, found a lower form, by over 0.02 J/m², in 0 of 40 bare films that keep their phase. The largest gain was 0.00 J/m², or 0% of their mean surface energy. The records give the forms so found, but a film with no such start may have missed as much."], "members": [{"member": "monoclinic (P2₁/c), (-111)", "r²SCAN+rVV10": 1.484, "r²SCAN": 1.256, "PBEsol": 1.155, "LDA": 1.325, "one-shot HSE06": 1.111}, {"member": "monoclinic (P2₁/c), (111)", "r²SCAN+rVV10": 1.693, "r²SCAN": 1.46, "PBEsol": 1.367, "LDA": 1.563, "one-shot HSE06": 1.314}, {"member": "polar orthorhombic (Pca2₁), (111)", "note": "Its faces have over 11 μC/cm² of uncancelled charge."}, {"member": "tetragonal (P4₂/nmc), (101)", "note": "It has left its phase, as it was cut."}], "agreement": {"margin": 0.02, "all methods": {"on_each_member's_sign": {"agree": 2, "disagree": 0}, "on_each_pair's_order": {"agree": 1, "disagree": 0}}, "r²SCAN against r²SCAN+rVV10": {"on_each_member's_sign": {"agree": 2, "disagree": 0}, "on_each_pair's_order": {"agree": 1, "disagree": 0}, "mean_difference": -0.231, "mean_absolute_difference_as_percent_of_the_mean_size": 14.5, "mean_absolute_difference_in_changes_between_members_as_percent_of_their_mean_size": 2.4}, "PBEsol against r²SCAN+rVV10": {"on_each_member's_sign": {"agree": 2, "disagree": 0}, "on_each_pair's_order": {"agree": 1, "disagree": 0}, "mean_difference": -0.328, "mean_absolute_difference_as_percent_of_the_mean_size": 20.6, "mean_absolute_difference_in_changes_between_members_as_percent_of_their_mean_size": 1.4}, "LDA against r²SCAN+rVV10": {"on_each_member's_sign": {"agree": 2, "disagree": 0}, "on_each_pair's_order": {"agree": 1, "disagree": 0}, "mean_difference": -0.145, "mean_absolute_difference_as_percent_of_the_mean_size": 9.1, "mean_absolute_difference_in_changes_between_members_as_percent_of_their_mean_size": 13.9}, "one-shot HSE06 against r²SCAN+rVV10": {"on_each_member's_sign": {"agree": 2, "disagree": 0}, "on_each_pair's_order": {"agree": 1, "disagree": 0}, "mean_difference": -0.376, "mean_absolute_difference_as_percent_of_the_mean_size": 23.7, "mean_absolute_difference_in_changes_between_members_as_percent_of_their_mean_size": 2.9}}}, {"quantity": "the film's energy over the compound's usual crystal, in meV per cation", "methods_and_checks": ["Single points, in VASP unless another code is named, on r²SCAN+rVV10 structures that the learned potential PET-MAD searched, at 0 K with static nuclei. One-shot HSE06 is HSE06's energy and levels on r²SCAN+rVV10's orbitals, without self-consistency. r²SCAN+rVV10's bare surface energies, as means over Wulff shapes, against 17 measured on oxides, nearly all by calorimetry on powders: 28% off on average (our mark is 25%), and 7 are too large in size; the changes between them are 79% off (mark 50%), and 37 of 49 go the right way. This missed our marks. The measurements disagree too: monoclinic ZrO2 has 3.45 J/m² by its heat of solution (Radha et al., 2009), and 1.93 by that of adsorbing water (Drazin and Castro, 2015). r²SCAN+rVV10's shifts of the outer atoms, against 18 from diffraction on TiO2, Al2O3, MgO and ZnO: 64% off on average (our mark is 40%), and 12 are too large in size; 16 of 18 have the right sign. This missed our marks. A search with twice the effort, from another seed, found a lower form, by over 0.02 J/m², in 0 of 40 bare films that keep their phase. The largest gain was 0.00 J/m², or 0% of their mean surface energy. The records give the forms so found, but a film with no such start may have missed as much."], "members": [{"member": "monoclinic (P2₁/c), (-111)", "r²SCAN+rVV10": 252.1, "r²SCAN": 213.5, "PBEsol": 196.3, "LDA": 225.1, "one-shot HSE06": 188.7}, {"member": "monoclinic (P2₁/c), (111)", "r²SCAN+rVV10": 320.8, "r²SCAN": 276.8, "PBEsol": 259.2, "LDA": 296.3, "one-shot HSE06": 249.1}, {"member": "polar orthorhombic (Pca2₁), (111)", "note": "Its faces have over 11 μC/cm² of uncancelled charge.", "r²SCAN+rVV10": 371.8, "r²SCAN": 343.3, "PBEsol": 326.2, "LDA": 352.6, "one-shot HSE06": 325.0}, {"member": "tetragonal (P4₂/nmc), (101)", "note": "It has left its phase, as it was cut.", "r²SCAN+rVV10": 309.9, "r²SCAN": 277.5, "PBEsol": 252.2, "LDA": 281.1, "one-shot HSE06": 254.0}], "agreement": {"margin": 3.0, "all methods": {"on_each_member's_sign": {"agree": 4, "disagree": 0}, "on_each_pair's_order": {"agree": 5, "disagree": 1}}, "r²SCAN against r²SCAN+rVV10": {"on_each_member's_sign": {"agree": 4, "disagree": 0}, "on_each_pair's_order": {"agree": 5, "disagree": 0, "too_close_to_tell": 1}, "mean_difference": -35.9, "mean_absolute_difference_as_percent_of_the_mean_size": 11.4, "mean_absolute_difference_in_changes_between_members_as_percent_of_their_mean_size": 14.2}, "PBEsol against r²SCAN+rVV10": {"on_each_member's_sign": {"agree": 4, "disagree": 0}, "on_each_pair's_order": {"agree": 6, "disagree": 0}, "mean_difference": -55.2, "mean_absolute_difference_as_percent_of_the_mean_size": 17.6, "mean_absolute_difference_in_changes_between_members_as_percent_of_their_mean_size": 13.5}, "LDA against r²SCAN+rVV10": {"on_each_member's_sign": {"agree": 4, "disagree": 0}, "on_each_pair's_order": {"agree": 6, "disagree": 0}, "mean_difference": -24.9, "mean_absolute_difference_as_percent_of_the_mean_size": 7.9, "mean_absolute_difference_in_changes_between_members_as_percent_of_their_mean_size": 8.5}, "one-shot HSE06 against r²SCAN+rVV10": {"on_each_member's_sign": {"agree": 4, "disagree": 0}, "on_each_pair's_order": {"agree": 5, "disagree": 1}, "mean_difference": -59.5, "mean_absolute_difference_as_percent_of_the_mean_size": 19.0, "mean_absolute_difference_in_changes_between_members_as_percent_of_their_mean_size": 22.2}}}, {"quantity": "the film's gap, in eV", "methods_and_checks": ["Single points, in VASP unless another code is named, on r²SCAN+rVV10 structures that the learned potential PET-MAD searched, at 0 K with static nuclei. One-shot HSE06 is HSE06's energy and levels on r²SCAN+rVV10's orbitals, without self-consistency. The crystals' ionisation energies in HSE06, one-shot or self-consistent, against 9 from photoemission on oxides and GaN: 7% off on average (our mark is 10%), and 3 are too large in size; the changes between them are 71% off (mark 50%), and 24 of 27 go the right way. This missed our marks. A search with twice the effort, from another seed, found a lower form, by over 0.02 J/m², in 0 of 40 bare films that keep their phase. The largest gain was 0.00 J/m², or 0% of their mean surface energy. The records give the forms so found, but a film with no such start may have missed as much. One-shot gaps are wider than self-consistent ones by 10% in TiO2, 32% in CeO2, and within 5% of them in our other compounds that had both."], "members": [{"member": "monoclinic (P2₁/c), (-111)", "r²SCAN+rVV10": 4.13, "one-shot HSE06": 5.34}, {"member": "monoclinic (P2₁/c), (111)", "r²SCAN+rVV10": 4.43, "one-shot HSE06": 5.64}, {"member": "polar orthorhombic (Pca2₁), (111)", "note": "Its faces have over 11 μC/cm² of uncancelled charge.", "r²SCAN+rVV10": 1.32, "one-shot HSE06": 2.49}, {"member": "tetragonal (P4₂/nmc), (101)", "note": "It has left its phase, as it was cut.", "r²SCAN+rVV10": 4.79, "one-shot HSE06": 5.99}], "agreement": {"margin": 0.05, "one-shot HSE06 against r²SCAN+rVV10": {"on_each_member's_sign": {"agree": 4, "disagree": 0}, "on_each_pair's_order": {"agree": 6, "disagree": 0}, "mean_difference": 1.2, "mean_absolute_difference_as_percent_of_the_mean_size": 32.7, "mean_absolute_difference_in_changes_between_members_as_percent_of_their_mean_size": 1.2}}}, {"quantity": "the crystal's ionisation energy through the film's faces, as their mean, in eV", "methods_and_checks": ["Single points, in VASP unless another code is named, on r²SCAN+rVV10 structures that the learned potential PET-MAD searched, at 0 K with static nuclei. One-shot HSE06 is HSE06's energy and levels on r²SCAN+rVV10's orbitals, without self-consistency. The crystals' ionisation energies in HSE06, one-shot or self-consistent, against 9 from photoemission on oxides and GaN: 7% off on average (our mark is 10%), and 3 are too large in size; the changes between them are 71% off (mark 50%), and 24 of 27 go the right way. This missed our marks. A search with twice the effort, from another seed, found a lower form, by over 0.02 J/m², in 0 of 40 bare films that keep their phase. The largest gain was 0.00 J/m², or 0% of their mean surface energy. The records give the forms so found, but a film with no such start may have missed as much. One-shot gaps are wider than self-consistent ones by 10% in TiO2, 32% in CeO2, and within 5% of them in our other compounds that had both."], "members": [{"member": "monoclinic (P2₁/c), (-111)", "r²SCAN+rVV10": 7.29, "one-shot HSE06": 8.02}, {"member": "monoclinic (P2₁/c), (111)", "r²SCAN+rVV10": 7.38, "one-shot HSE06": 8.11}, {"member": "polar orthorhombic (Pca2₁), (111)", "note": "Its faces have over 11 μC/cm² of uncancelled charge."}, {"member": "tetragonal (P4₂/nmc), (101)", "note": "It has left its phase, as it was cut."}], "agreement": {"margin": 0.05, "one-shot HSE06 against r²SCAN+rVV10": {"on_each_member's_sign": {"agree": 2, "disagree": 0}, "on_each_pair's_order": {"agree": 1, "disagree": 0}, "mean_difference": 0.73, "mean_absolute_difference_as_percent_of_the_mean_size": 10.0, "mean_absolute_difference_in_changes_between_members_as_percent_of_their_mean_size": 0.0}}}, {"quantity": "the mean strain of the free lattice, in per cent", "methods_and_checks": ["Single points, in VASP unless another code is named, on r²SCAN+rVV10 structures that the learned potential PET-MAD searched, at 0 K with static nuclei. One-shot HSE06 is HSE06's energy and levels on r²SCAN+rVV10's orbitals, without self-consistency. It hasn't been checked against measurements. A search with twice the effort, from another seed, found a lower form, by over 0.02 J/m², in 0 of 40 bare films that keep their phase. The largest gain was 0.00 J/m², or 0% of their mean surface energy. The records give the forms so found, but a film with no such start may have missed as much."], "members": [{"member": "monoclinic (P2₁/c), (-111)", "r²SCAN+rVV10": -0.57}, {"member": "monoclinic (P2₁/c), (111)", "r²SCAN+rVV10": -0.68}, {"member": "polar orthorhombic (Pca2₁), (111)", "note": "Its faces have over 11 μC/cm² of uncancelled charge.", "r²SCAN+rVV10": -0.58}, {"member": "tetragonal (P4₂/nmc), (101)", "note": "It has left its phase, as it was cut.", "r²SCAN+rVV10": -6.8}]}]}